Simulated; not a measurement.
{"formula": "Y8PdAg2", "space_group": "C2/m", "property": "orbital make-up of the electronic states", "method": {"name": "r²SCAN, with Löwdin's projections of the states", "program": "our DFT code", "known_error": "In our tests on 61 crystals, our DFT code and VASP agreed within 0.05 eV on a centre and 1 point on a share nine times in ten, but another choice of orbitals often changes a share by 10 to 60% of itself, and typically moves a centre by 0.1 eV, or by 0.3 for an early metal's d and 0.7 for a metal's p."}, "notes": ["Our DFT code projects the states on free atoms' orbitals, made orthogonal by Löwdin's method, and our own script averages over energy, so counts and shares are approximate.", "A shell's centre is the mean energy of the middle 80% of its filled states, over all its element's atoms, and its marks are the means around their 10% and 90% points. Its count includes its share of the bonds, so a formally empty shell has one too.", "Energies are from the Fermi level, and states are counted down to −12 eV, or −17 for Y 4d. A shell may have gaps between its marks, so its centre is a mean and needn't be a level. Weight in a distant band can pull a mark far out, and the centre too.", "Densities of states are of both spins, and are converged to about 5%, except beside narrow peaks and in dips. Those at the Fermi level are averaged over about 0.1 eV, so beside a steep edge they take in its tail.", "The rest of the states lies in shells that aren't named, such as most elements' outer s, or in no orbital, as between the atoms. Most metals' empty p shells aren't projected on, so their neighbours' counts and shares take in part of that weight.", "The d shell of Y is wide enough to take in part of the neighbours' states, so its weight in the filled states and at the Fermi level can be too high."], "caution": "The crystal's structure or ground state is in some doubt; see the notes after the results.", "values": {"filled_shells": {"Y 4d": {"electrons_per_atom": 2.1, "centre_eV": -1.28, "lower_mark_eV": -3.8, "upper_mark_eV": -0.2}, "Pd 4d": {"electrons_per_atom": 9.2, "centre_eV": -3.5, "lower_mark_eV": -3.7, "upper_mark_eV": -3.2}, "Ag 4d": {"electrons_per_atom": 9.7, "centre_eV": -5.27, "lower_mark_eV": -5.4, "upper_mark_eV": -5.1}}, "states_at_the_fermi_level_per_eV_per_atom": 0.85, "mean_states_per_eV_per_atom_in_ranges_from_the_fermi_level": {"−1.5 to 0 eV": 0.84, "−0.3 to 0 eV": 0.83, "0 to 0.3 eV": 0.8, "0 to 1.5 eV": 1.19}, "shares_at_the_fermi_level_percent": {"Y 4d": 77, "Pd 4d": 4, "Ag 4d": 1, "the rest": 18}, "states_at_the_fermi_level_per_eV_per_atom_of_its_element": {"Y 4d": 0.9, "Pd 4d": 0.34, "Ag 4d": 0.051}}, "structure": {"cell": {"a": 17.704, "b": 5.237, "c": 6.856, "beta": 107}, "sites": [["Y", "4i", 0.0898, 0, 0.44], ["Y", "4i", 0.1632, 0, 0.9736], ["Y", "4i", 0.2992, 0, 0.6815], ["Y", "4i", 0.4704, 0, 0.2136], ["Pd", "2a", 0, 0, 0], ["Ag", "4i", 0.3159, 0, 0.2769]], "relaxed_in": "r²SCAN", "starting_structure": "a calculated one from the Alexandria database"}, "ground_state": {"method": "r²SCAN", "program": "our DFT code", "energy_above_hull_meV_per_atom": 51, "magnetic_order": "ferromagnetic"}, "notes_on_the_results": {"notes": ["Within 1.5 eV of the Fermi level the density of states, per eV and atom and averaged over about 0.1 eV, is highest (1.49) at +0.90 eV. Within 1.5 eV of the Fermi level it is lowest (0.43) at the lower end of that range.", "The remaining notes are on the crystal's structure and ground state.", "DFT often gives a metal weak moments that the real one lacks, so this one's may not be real."]}, "run_times": {"this_property": ["Our DFT code, r²SCAN single point with density of states (11 atoms, 294 k-points, 1,690-point k-mesh for the density of states, spin-polarised): 3.1 min on 16 vCPUs (AMD EPYC)."]}}